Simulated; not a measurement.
{"material": "Ni₂Si on O-terminated diamond(001)", "family": "contacts to diamond", "design": {"semiconductor": "diamond", "face": "(001)", "contact": "Ni2Si", "termination": "O"}, "name": "Ni₂Si on O-terminated diamond(001)", "semiconductor": "diamond", "semiconductor_face": "(001)", "contact": "Ni2Si", "contact_structure": "Co₂Si type", "contact_space_group": "Pnma", "spin": "none, so any magnetic order is left out", "terminating_element": "O", "segregated_element": null, "method": "Periodic cells of alternating semiconductor and contact, each with two interfaces and its own orientation of the contact, which takes the strain. The learned potential PET-MAD chose each cell's endings and arrangement. Our DFT code then relaxed all but the semiconductor's middle in r²SCAN (PAW, 480 eV). A barrier joins r²SCAN's Fermi level to the bulk's HSE06 band edges through the electrostatic potential in that middle, with spin–orbit coupling in the valence edge. It and the interface energy are means of the cell's two interfaces. The interface energy is against the bulk semiconductor and the strained contact, whose strain energy is the learned potential's, at the chemical potentials given, which are in the middle of any range that is left free, and against the pure element for any added atoms. That with no reservoir has each cell at the potentials that favour it least, of those that the two crystals allow. A relaxation has settled once its forces are under 0.12 eV/Å and the next step promises under 0.03 eV, or once they are under 0.35 eV/Å and two steps have gained under 0.03 eV.", "check_against_measurements": {"summary": "This method failed its comparison with measurements on such contacts. Against published hole barriers of 38 contacts on bare or terminated diamond, it was 0.62 eV off (root mean square), and 0.31 eV too high on average. The difference between two contacts or terminations was 0.66 eV off, which ties with the 0.67 eV of predicting none. Compounds and interface energies are unchecked. That comparison came before terminated faces were made to keep their order, and a rerun of most of those cases was no better. The calculated gap is 5.30 eV, against a measured 5.47 (as quoted by Baumann and Nemanich, Journal of Applied Physics 83, 2072, 1998). So these values are this method's, and aren't known to be a real contact's.", "properties": {}}, "notes": ["the interface energy includes the added atoms' binding, against their own gas or crystal, so it can be negative", "every interface is clean and at 0 K; the search lets the outer 3 to 4 Å of each crystal mix, which for a reactive metal can take up most or all of the contact, as that may be only 11 Å thick", "the search is short and can miss the lowest arrangement, and the barriers have no image lowering or band bending", "the k-mesh is shifted to leave out the zone's centre, so states at a band's very edge aren't sampled; a negative barrier means that the Fermi level lies in the band, and its size is rough", "VASP supplied the band edges' small steps from the k-mesh to the true extrema, and the spin–orbit shift", "each face has one terminating atom for each of its outer atoms, and the search favoured arrangements that keep that layer on it under the contact"], "electron_barrier_eV": 2.87, "hole_barrier_eV": 2.42, "hse06_band_gap_eV": 5.3, "interface_energy_J_per_m2": -1.2, "interface_energy_with_no_reservoir_J_per_m2": -0.99, "values_are": "means over the cells", "cells_without_a_result": 0, "barrier_standard_error_eV": 0.37, "barrier_standard_error_is": "from the 0.52 eV by which such a contact's cells usually scatter", "chemical_potentials_against_the_elements_eV": {"C": 0.0, "Ni": -0.4, "Si": -0.79}, "cells": [{"contact_face": "(001)", "contact_strains_percent": [2.1, 2.1], "area_angstrom2": 38.0, "formula": "C120Ni26O12Si14", "electron_barrier_eV": 3.09, "hole_barrier_eV": 2.21, "interface_energy_J_per_m2": -1.35, "rough_electron_barriers_at_the_semiconductors_upper_and_lower_faces_from_the_field_in_its_middle_eV": [3.23, 2.95], "k_mesh": [6, 4, 1], "largest_force_eV_per_angstrom": 0.187, "relaxation_settled": true, "thickest_mixed_layer_angstrom": 0.0, "contact_atoms": 40, "contact_atoms_over_3.6_angstrom_from_the_semiconductors": 33, "structure_from_the_learned_potential": {"lattice_angstrom": [[5.035, 0.0, 0.0], [0.0, 7.553, 0.0], [-2.376, 0.868, 32.922]], "species": ["Ni", "Ni", "Ni", "Ni", "Si", "Si", "Ni", "Ni", "Ni", "Ni", "Si", "Si", "O", "O", "O", "O", "O", "O", "C", "C", "C", "C", "C", "C", "C", "C", "C", "C", "C", "C", "C", "C", "C", "C", "C", "C", "C", "C", "C", "C", "C", "C", "C", "C", "C", "C", "C", "C", "C", "C", "C", "C", "C", "C", "C", "C", "C", "C", "C", "C", "C", "C", "C", "C", "C", "C", "C", "C", "C", "C", "C", "C", "C", "C", "C", "C", "C", "C", "C", "C", "C", "C", "C", "C", "C", "C", "C", "C", "C", "C", "C", "C", "C", "C", "C", "C", "C", "C", "C", "C", "C", "C", "C", "C", "C", "C", "C", "C", "C", "C", "C", "C", "C", "C", "C", "C", "C", "C", "C", "C", "C", "C", "C", "C", "C", "C", "C", "C", "C", "C", "C", "C", "C", "C", "C", "C", "C", "C", "O", "O", "O", "O", "O", "O", "Si", "Ni", "Ni", "Si", "Ni", "Ni", "Ni", "Ni", "Si", "Si", "Ni", "Ni", "Ni", "Ni", "Si", "Si", "Ni", "Ni", "Ni", "Ni", "Si", "Si", "Ni", "Ni", "Ni", "Ni", "Si", "Si"], "cartesian_positions_angstrom": [[0.332, 4.167, -14.402], [0.344, 0.386, -14.392], [2.113, 6.052, -13.485], [2.265, 2.262, -13.196], [4.873, 6.041, -13.095], [4.894, 2.281, -13.069], [3.606, 0.324, -12.589], [3.608, 4.202, -12.575], [1.134, 4.164, -12.173], [1.083, 0.343, -12.128], [2.602, 6.04, -11.322], [2.45, 2.222, -10.94], [1.188, 1.372, -10.226], [1.337, 6.189, -10.198], [3.726, 1.449, -10.179], [3.782, 6.216, -10.143], [2.283, 3.667, -9.795], [4.972, 3.818, -9.607], [0.826, 1.264, -8.882], [4.163, 1.288, -8.869], [1.692, 6.276, -8.865], [1.246, 3.747, -8.853], [3.366, 6.277, -8.84], [3.957, 3.779, -8.735], [1.251, -0.008, -8.07], [3.767, 0.002, -8.047], [1.309, 5.022, -8.018], [1.205, 2.505, -7.996], [3.736, 5.036, -7.985], [3.816, 2.51, -7.985], [2.508, 0.066, -7.14], [5.037, 7.495, -7.144], [2.519, 2.493, -7.144], [0.018, 5.054, -7.136], [2.519, 5.001, -7.07], [0.009, 2.536, -7.053], [2.514, 1.263, -6.228], [2.516, 6.31, -6.234], [5.034, 6.286, -6.236], [5.034, 1.237, -6.228], [2.517, 3.758, -6.222], [5.042, 3.792, -6.203], [1.263, 6.289, -5.345], [1.255, 1.257, -5.334], [3.78, 1.254, -5.334], [3.772, 6.296, -5.348], [3.775, 3.774, -5.327], [1.267, 3.775, -5.334], [1.257, 7.551, -4.455], [1.251, 2.52, -4.451], [3.78, -0.007, -4.451], [3.781, 2.514, -4.447], [1.268, 5.029, -4.449], [3.769, 5.039, -4.452], [2.518, 0.0, -3.561], [2.518, 2.518, -3.561], [2.518, 5.036, -3.561], [0.0, 0.0, -3.561], [0.0, 2.518, -3.561], [0.0, 5.036, -3.561], [2.518, 1.259, -2.67], [2.518, 3.777, -2.67], [2.518, 6.294, -2.67], [0.0, 1.259, -2.67], [0.0, 3.777, -2.67], [5.036, 6.294, -2.67], [3.777, 6.294, -1.78], [3.777, 1.259, -1.78], [3.777, 3.777, -1.78], [1.259, 6.294, -1.78], [1.259, 1.259, -1.78], [1.259, 3.777, -1.78], [3.777, 7.553, -0.89], [3.777, 2.518, -0.89], [3.777, 5.036, -0.89], [1.259, 7.553, -0.89], [1.259, 2.518, -0.89], [1.259, 5.036, -0.89], [0.0, 5.036, 0.0], [0.0, 0.0, 0.0], [0.0, 2.518, 0.0], [2.518, 5.036, 0.0], [2.518, 0.0, 0.0], [2.518, 2.518, 0.0], [0.0, 6.294, 0.89], [0.0, 1.259, 0.89], [0.0, 3.777, 0.89], [2.518, 6.294, 0.89], [2.518, 1.259, 0.89], [2.518, 3.777, 0.89], [1.259, 3.777, 1.78], [1.259, 6.294, 1.78], [1.259, 1.259, 1.78], [3.777, 3.777, 1.78], [3.777, 6.294, 1.78], [3.777, 1.259, 1.78], [1.259, 5.036, 2.67], [1.259, 7.553, 2.67], [1.259, 2.518, 2.67], [3.777, 5.036, 2.67], [3.777, 7.553, 2.67], [3.777, 2.518, 2.67], [2.518, 2.518, 3.561], [2.518, 5.036, 3.561], [2.518, 0.0, 3.561], [5.036, 2.518, 3.561], [5.036, 5.036, 3.561], [5.036, 0.0, 3.561], [2.518, 3.776, 4.453], [5.027, 1.257, 4.45], [2.522, 1.26, 4.448], [2.521, 6.294, 4.457], [5.026, 3.776, 4.446], [5.026, 6.296, 4.449], [1.255, 1.254, 5.31], [1.249, 3.761, 5.31], [1.252, 6.304, 5.307], [3.777, 3.777, 5.363], [3.779, 6.291, 5.368], [3.774, 1.262, 5.365], [1.253, 5.032, 6.143], [1.265, 0.026, 6.192], [1.249, 2.485, 6.192], [3.779, 7.526, 6.277], [3.776, 2.546, 6.274], [3.778, 5.036, 6.298], [2.48, 7.542, 7.128], [2.476, 2.52, 7.118], [2.429, 5.03, 7.108], [0.042, 7.548, 7.132], [0.034, 2.517, 7.138], [0.088, 5.031, 7.13], [2.092, 3.782, 7.949], [2.1, 6.279, 7.95], [2.515, 1.259, 7.968], [0.002, 1.257, 7.984], [0.433, 3.781, 7.97], [0.435, 6.281, 7.97], [3.773, 1.262, 8.791], [1.274, 1.249, 8.827], [2.613, 3.807, 9.239], [2.61, 6.263, 9.242], [5.022, 3.823, 9.294], [5.02, 6.25, 9.294], [3.808, 5.034, 9.777], [1.357, 3.213, 10.734], [1.354, 6.854, 10.733], [0.43, 1.257, 11.54], [2.939, 1.259, 11.707], [3.109, 5.032, 11.854], [4.639, 6.922, 12.536], [4.647, 3.143, 12.544], [2.286, 3.149, 12.8], [2.281, 6.918, 12.793], [1.097, 5.034, 13.542], [1.141, 1.256, 13.711], [3.64, 1.259, 14.129], [3.652, 5.031, 14.178], [4.906, 6.92, 14.79], [4.876, 3.145, 14.806], [2.168, 6.914, 15.118], [2.158, 3.15, 15.131], [0.423, 1.266, 16.036], [0.453, 5.022, 15.994], [2.76, 1.261, 16.297], [2.751, 5.027, 16.312], [4.019, 6.912, 16.988], [4.054, 3.152, 17.09], [1.5, 6.92, 17.584], [1.522, 3.147, 17.633], [0.248, 1.287, 18.279], [0.242, 5.005, 18.252]]}, "structure_relaxed_in_r2scan": {"lattice_angstrom": [[5.035, 0.0, 0.0], [0.0, 7.553, 0.0], [-2.381, 0.903, 33.002]], "species": ["Ni", "Ni", "Ni", "Ni", "Si", "Si", "Ni", "Ni", "Ni", "Ni", "Si", "Si", "O", "O", "O", "O", "O", "O", "C", "C", "C", "C", "C", "C", "C", "C", "C", "C", "C", "C", "C", "C", "C", "C", "C", "C", "C", "C", "C", "C", "C", "C", "C", "C", "C", "C", "C", "C", "C", "C", "C", "C", "C", "C", "C", "C", "C", "C", "C", "C", "C", "C", "C", "C", "C", "C", "C", "C", "C", "C", "C", "C", "C", "C", "C", "C", "C", "C", "C", "C", "C", "C", "C", "C", "C", "C", "C", "C", "C", "C", "C", "C", "C", "C", "C", "C", "C", "C", "C", "C", "C", "C", "C", "C", "C", "C", "C", "C", "C", "C", "C", "C", "C", "C", "C", "C", "C", "C", "C", "C", "C", "C", "C", "C", "C", "C", "C", "C", "C", "C", "C", "C", "C", "C", "C", "C", "C", "C", "O", "O", "O", "O", "O", "O", "Si", "Ni", "Ni", "Si", "Ni", "Ni", "Ni", "Ni", "Si", "Si", "Ni", "Ni", "Ni", "Ni", "Si", "Si", "Ni", "Ni", "Ni", "Ni", "Si", "Si", "Ni", "Ni", "Ni", "Ni", "Si", "Si"], "cartesian_positions_angstrom": [[0.322, 4.118, -14.37], [0.33, 0.359, -14.391], [2.047, 6.011, -13.522], [2.146, 2.23, -13.285], [4.823, 6.008, -13.085], [4.833, 2.247, -13.04], [3.534, 0.31, -12.661], [3.538, 4.161, -12.603], [1.084, 4.14, -12.118], [1.012, 0.302, -12.118], [2.618, 6.071, -11.361], [2.432, 2.18, -10.999], [1.184, 1.344, -10.213], [1.345, 6.203, -10.205], [3.704, 1.44, -10.17], [3.782, 6.224, -10.147], [2.234, 3.653, -9.835], [4.98, 3.825, -9.622], [0.813, 1.265, -8.894], [4.154, 1.299, -8.884], [1.691, 6.283, -8.881], [1.228, 3.745, -8.886], [3.362, 6.296, -8.859], [3.948, 3.788, -8.762], [1.248, 0.002, -8.073], [3.762, 0.016, -8.059], [1.31, 5.027, -8.034], [1.202, 2.501, -8.016], [3.736, 5.042, -8.007], [3.814, 2.524, -7.995], [2.509, 0.065, -7.147], [5.028, 7.499, -7.152], [2.511, 2.501, -7.15], [0.017, 5.061, -7.146], [2.519, 4.999, -7.09], [0.008, 2.536, -7.066], [2.513, 1.269, -6.238], [2.514, 6.304, -6.243], [5.038, 6.291, -6.24], [5.037, 1.244, -6.234], [2.515, 3.762, -6.224], [5.042, 3.791, -6.22], [1.261, 6.298, -5.347], [1.257, 1.256, -5.343], [3.777, 1.255, -5.346], [3.775, 6.295, -5.349], [3.778, 3.776, -5.337], [1.26, 3.778, -5.332], [1.26, 7.552, -4.452], [1.256, 2.517, -4.449], [3.775, -0.001, -4.454], [3.78, 2.516, -4.452], [1.263, 5.038, -4.449], [3.772, 5.036, -4.451], [2.518, 0.0, -3.561], [2.518, 2.518, -3.561], [2.518, 5.036, -3.561], [0.0, 0.0, -3.561], [0.0, 2.518, -3.561], [0.0, 5.036, -3.561], [2.518, 1.259, -2.67], [2.518, 3.777, -2.67], [2.518, 6.294, -2.67], [0.0, 1.259, -2.67], [0.0, 3.777, -2.67], [5.036, 6.294, -2.67], [3.777, 6.294, -1.78], [3.777, 1.259, -1.78], [3.777, 3.777, -1.78], [1.259, 6.294, -1.78], [1.259, 1.259, -1.78], [1.259, 3.777, -1.78], [3.777, 7.553, -0.89], [3.777, 2.518, -0.89], [3.777, 5.036, -0.89], [1.259, 7.553, -0.89], [1.259, 2.518, -0.89], [1.259, 5.036, -0.89], [0.0, 5.036, 0.0], [0.0, 0.0, 0.0], [0.0, 2.518, 0.0], [2.518, 5.036, 0.0], [2.518, 0.0, 0.0], [2.518, 2.518, 0.0], [0.0, 6.294, 0.89], [0.0, 1.259, 0.89], [0.0, 3.777, 0.89], [2.518, 6.294, 0.89], [2.518, 1.259, 0.89], [2.518, 3.777, 0.89], [1.259, 3.777, 1.78], [1.259, 6.294, 1.78], [1.259, 1.259, 1.78], [3.777, 3.777, 1.78], [3.777, 6.294, 1.78], [3.777, 1.259, 1.78], [1.259, 5.036, 2.67], [1.259, 7.553, 2.67], [1.259, 2.518, 2.67], [3.777, 5.036, 2.67], [3.777, 7.553, 2.67], [3.777, 2.518, 2.67], [2.518, 2.518, 3.561], [2.518, 5.036, 3.561], [2.518, 0.0, 3.561], [5.036, 2.518, 3.561], [5.036, 5.036, 3.561], [5.036, 0.0, 3.561], [2.522, 3.776, 4.452], [5.027, 1.259, 4.45], [2.525, 1.259, 4.452], [2.523, 6.294, 4.452], [5.031, 3.776, 4.452], [5.03, 6.295, 4.452], [1.256, 1.259, 5.309], [1.258, 3.768, 5.314], [1.258, 6.302, 5.313], [3.777, 3.788, 5.374], [3.778, 6.283, 5.376], [3.779, 1.259, 5.375], [1.259, 5.035, 6.157], [1.259, 0.028, 6.191], [1.257, 2.489, 6.191], [3.78, 7.522, 6.276], [3.779, 2.55, 6.276], [3.781, 5.034, 6.316], [2.48, 7.546, 7.126], [2.479, 2.524, 7.126], [2.435, 5.035, 7.126], [0.042, 7.546, 7.138], [0.041, 2.527, 7.139], [0.09, 5.037, 7.143], [2.1, 3.78, 7.965], [2.102, 6.289, 7.965], [2.514, 1.258, 7.968], [0.012, 1.26, 7.972], [0.435, 3.784, 7.99], [0.437, 6.29, 7.989], [3.779, 1.259, 8.769], [1.27, 1.257, 8.816], [2.601, 3.803, 9.247], [2.602, 6.27, 9.247], [5.027, 3.813, 9.304], [5.029, 6.258, 9.303], [3.806, 5.036, 9.839], [1.38, 3.189, 10.821], [1.382, 6.891, 10.818], [0.372, 1.259, 11.593], [2.941, 1.258, 11.797], [3.144, 5.029, 11.922], [4.656, 6.921, 12.599], [4.66, 3.143, 12.608], [2.319, 3.154, 12.888], [2.322, 6.908, 12.879], [1.123, 5.032, 13.59], [1.143, 1.255, 13.734], [3.649, 1.256, 14.247], [3.663, 5.033, 14.278], [4.937, 6.914, 14.846], [4.921, 3.149, 14.86], [2.178, 6.911, 15.182], [2.181, 3.152, 15.197], [0.45, 1.263, 16.076], [0.475, 5.023, 16.046], [2.727, 1.257, 16.393], [2.721, 5.028, 16.421], [4.021, 6.909, 17.007], [4.043, 3.154, 17.078], [1.506, 6.918, 17.679], [1.511, 3.145, 17.724], [0.196, 1.275, 18.295], [0.203, 5.008, 18.291]]}}, {"contact_face": "(011)", "contact_strains_percent": [2.1, -4.7], "area_angstrom2": 38.0, "formula": "C126Ni27O12Si15", "electron_barrier_eV": 2.66, "hole_barrier_eV": 2.64, "interface_energy_J_per_m2": -1.05, "rough_electron_barriers_at_the_semiconductors_upper_and_lower_faces_from_the_field_in_its_middle_eV": [2.42, 2.9], "k_mesh": [6, 4, 1], "largest_force_eV_per_angstrom": 0.289, "relaxation_settled": true, "thickest_mixed_layer_angstrom": 0.0, "contact_atoms": 42, "contact_atoms_over_3.6_angstrom_from_the_semiconductors": 36, "structure_from_the_learned_potential": {"lattice_angstrom": [[5.035, 0.0, 0.0], [0.0, 7.553, 0.0], [0.645, -2.435, 34.342]], "species": ["Ni", "Ni", "Ni", "Ni", "Ni", "Si", "Si", "Ni", "Ni", "Ni", "Si", "Si", "O", "O", "O", "O", "O", "O", "C", "C", "C", "C", "C", "C", "C", "C", "C", "C", "C", "C", "C", "C", "C", "C", "C", "C", "C", "C", "C", "C", "C", "C", "C", "C", "C", "C", "C", "C", "C", "C", "C", "C", "C", "C", "C", "C", "C", "C", "C", "C", "C", "C", "C", "C", "C", "C", "C", "C", "C", "C", "C", "C", "C", "C", "C", "C", "C", "C", "C", "C", "C", "C", "C", "C", "C", "C", "C", "C", "C", "C", "C", "C", "C", "C", "C", "C", "C", "C", "C", "C", "C", "C", "C", "C", "C", "C", "C", "C", "C", "C", "C", "C", "C", "C", "C", "C", "C", "C", "C", "C", "C", "C", "C", "C", "C", "C", "C", "C", "C", "C", "C", "C", "C", "C", "C", "C", "C", "C", "C", "C", "C", "C", "C", "C", "O", "O", "O", "O", "O", "O", "Si", "Ni", "Si", "Si", "Ni", "Ni", "Ni", "Ni", "Ni", "Ni", "Ni", "Ni", "Si", "Si", "Si", "Si", "Ni", "Ni", "Ni", "Ni", "Ni", "Ni", "Ni", "Ni", "Si", "Si", "Si", "Si", "Ni", "Ni"], "cartesian_positions_angstrom": [[1.21, 2.031, -13.991], [3.971, 5.679, -13.934], [1.444, 5.405, -13.642], [3.768, 1.714, -13.608], [0.38, 7.527, -12.886], [2.765, 7.281, -12.85], [2.539, 3.55, -12.802], [4.972, 3.738, -12.481], [2.254, 1.572, -11.737], [2.848, 5.311, -11.58], [4.924, 1.59, -11.413], [0.133, 5.93, -11.398], [3.92, 6.266, -10.208], [1.119, 1.36, -10.192], [3.782, 1.368, -10.177], [1.282, 6.174, -10.166], [0.01, 3.779, -9.668], [2.531, 3.781, -9.651], [4.237, 6.273, -8.86], [0.81, 1.287, -8.852], [4.191, 1.281, -8.844], [0.851, 6.258, -8.845], [3.788, 3.778, -8.828], [1.244, 3.78, -8.831], [3.854, -0.0, -8.055], [1.183, 7.549, -8.059], [3.824, 5.041, -8.003], [1.216, 2.519, -8.0], [3.817, 2.514, -7.996], [1.223, 5.034, -7.984], [2.517, -0.004, -7.218], [2.522, 5.066, -7.149], [2.519, 2.489, -7.152], [5.038, 0.003, -7.068], [-0.003, 2.547, -7.059], [5.037, 5.009, -7.06], [2.524, 6.306, -6.26], [2.521, 1.246, -6.269], [2.517, 3.777, -6.253], [-0.001, 6.295, -6.204], [5.034, 1.262, -6.199], [5.036, 3.778, -6.185], [3.774, 6.297, -5.334], [3.766, 1.257, -5.341], [1.27, 1.253, -5.346], [1.268, 3.777, -5.33], [1.267, 6.302, -5.345], [3.768, 3.774, -5.332], [3.772, 7.556, -4.448], [3.767, 2.516, -4.446], [3.768, 5.033, -4.443], [1.267, 5.041, -4.45], [1.268, 2.514, -4.448], [1.264, 0.001, -4.45], [2.518, 0.0, -3.561], [2.518, 2.518, -3.561], [2.518, 5.036, -3.561], [0.0, 0.0, -3.561], [0.0, 2.518, -3.561], [0.0, 5.036, -3.561], [2.518, 1.259, -2.67], [2.518, 3.777, -2.67], [2.518, 6.294, -2.67], [0.0, 1.259, -2.67], [0.0, 3.777, -2.67], [5.036, 6.294, -2.67], [3.777, 6.294, -1.78], [3.777, 1.259, -1.78], [3.777, 3.777, -1.78], [1.259, 6.294, -1.78], [1.259, 1.259, -1.78], [1.259, 3.777, -1.78], [3.777, 7.553, -0.89], [3.777, 2.518, -0.89], [3.777, 5.036, -0.89], [1.259, 7.553, -0.89], [1.259, 2.518, -0.89], [1.259, 5.036, -0.89], [0.0, 5.036, 0.0], [0.0, 0.0, 0.0], [0.0, 2.518, 0.0], [2.518, 5.036, 0.0], [2.518, 0.0, 0.0], [2.518, 2.518, 0.0], [0.0, 6.294, 0.89], [0.0, 1.259, 0.89], [0.0, 3.777, 0.89], [2.518, 6.294, 0.89], [2.518, 1.259, 0.89], [2.518, 3.777, 0.89], [1.259, 3.777, 1.78], [1.259, 6.294, 1.78], [1.259, 1.259, 1.78], [3.777, 3.777, 1.78], [3.777, 6.294, 1.78], [3.777, 1.259, 1.78], [1.259, 5.036, 2.67], [1.259, 7.553, 2.67], [1.259, 2.518, 2.67], [3.777, 5.036, 2.67], [3.777, 7.553, 2.67], [3.777, 2.518, 2.67], [2.518, 2.518, 3.561], [2.518, 5.036, 3.561], [2.518, 0.0, 3.561], [5.036, 2.518, 3.561], [5.036, 5.036, 3.561], [5.036, 0.0, 3.561], [2.52, 6.29, 4.442], [2.518, 1.264, 4.442], [5.032, 6.289, 4.445], [5.033, 1.265, 4.444], [2.518, 3.777, 4.458], [5.033, 3.775, 4.457], [1.26, 6.289, 5.325], [1.258, 1.266, 5.325], [3.775, 6.293, 5.337], [3.774, 1.26, 5.335], [3.776, 3.772, 5.353], [1.257, 3.775, 5.353], [1.26, 7.554, 6.184], [3.776, -0.0, 6.214], [3.772, 5.04, 6.237], [3.772, 2.51, 6.242], [1.26, 2.51, 6.247], [1.258, 5.042, 6.242], [2.482, -0.003, 7.073], [0.034, -0.0, 7.07], [5.019, 5.053, 7.134], [2.529, 5.055, 7.14], [5.019, 2.504, 7.136], [2.53, 2.501, 7.144], [-0.001, 6.34, 8.011], [-0.002, 1.216, 8.005], [2.516, 6.342, 8.016], [2.516, 1.21, 8.009], [-0.004, 3.779, 8.026], [2.518, 3.779, 8.028], [3.779, 0.835, 8.845], [3.78, 6.725, 8.848], [1.255, 1.288, 8.859], [1.257, 6.269, 8.861], [1.257, 3.778, 8.866], [3.775, 3.779, 8.891], [1.259, 5.041, 9.679], [1.257, 2.513, 9.677], [1.251, 7.549, 9.724], [3.774, 3.773, 10.087], [3.795, 1.227, 10.161], [3.782, 6.346, 10.173], [3.613, 0.019, 11.326], [1.345, 7.522, 11.742], [0.496, 1.927, 12.697], [0.709, 5.574, 12.716], [3.213, 5.515, 12.714], [2.832, 1.779, 12.774], [4.496, -0.014, 13.424], [1.659, 3.777, 13.675], [4.227, 3.485, 13.874], [1.999, 7.249, 14.03], [0.151, 5.564, 14.894], [0.974, 1.75, 14.913], [2.871, 5.282, 14.927], [3.398, 1.53, 14.916], [0.417, 3.61, 15.968], [0.795, 7.368, 16.018], [3.493, 7.133, 16.054], [2.749, 3.342, 16.085], [4.546, 1.698, 16.981], [1.678, 5.455, 16.998], [4.2, 5.068, 17.289], [2.027, 1.285, 17.301], [0.268, 7.199, 18.25], [0.969, 3.363, 18.228], [2.95, 6.942, 18.272], [3.332, 3.169, 18.31], [0.336, 5.224, 19.297], [0.867, 1.443, 19.458], [3.573, 1.228, 19.344], [2.707, 5.003, 19.372]]}, "structure_relaxed_in_r2scan": {"lattice_angstrom": [[5.035, 0.0, 0.0], [0.0, 7.553, 0.0], [0.602, -2.509, 34.439]], "species": ["Ni", "Ni", "Ni", "Ni", "Ni", "Si", "Si", "Ni", "Ni", "Ni", "Si", "Si", "O", "O", "O", "O", "O", "O", "C", "C", "C", "C", "C", "C", "C", "C", "C", "C", "C", "C", "C", "C", "C", "C", "C", "C", "C", "C", "C", "C", "C", "C", "C", "C", "C", "C", "C", "C", "C", "C", "C", "C", "C", "C", "C", "C", "C", "C", "C", "C", "C", "C", "C", "C", "C", "C", "C", "C", "C", "C", "C", "C", "C", "C", "C", "C", "C", "C", "C", "C", "C", "C", "C", "C", "C", "C", "C", "C", "C", "C", "C", "C", "C", "C", "C", "C", "C", "C", "C", "C", "C", "C", "C", "C", "C", "C", "C", "C", "C", "C", "C", "C", "C", "C", "C", "C", "C", "C", "C", "C", "C", "C", "C", "C", "C", "C", "C", "C", "C", "C", "C", "C", "C", "C", "C", "C", "C", "C", "C", "C", "C", "C", "C", "C", "O", "O", "O", "O", "O", "O", "Si", "Ni", "Si", "Si", "Ni", "Ni", "Ni", "Ni", "Ni", "Ni", "Ni", "Ni", "Si", "Si", "Si", "Si", "Ni", "Ni", "Ni", "Ni", "Ni", "Ni", "Ni", "Ni", "Si", "Si", "Si", "Si", "Ni", "Ni"], "cartesian_positions_angstrom": [[1.158, 2.101, -14.178], [3.983, 5.782, -14.078], [1.454, 5.414, -13.717], [3.736, 1.715, -13.699], [0.377, 7.556, -12.926], [2.738, 7.323, -12.869], [2.543, 3.589, -12.866], [4.958, 3.727, -12.569], [2.042, 1.67, -11.936], [2.943, 5.382, -11.705], [4.847, 1.596, -11.426], [0.164, 5.922, -11.444], [3.93, 6.26, -10.212], [1.1, 1.35, -10.201], [3.746, 1.367, -10.154], [1.281, 6.151, -10.159], [0.004, 3.777, -9.674], [2.524, 3.78, -9.65], [4.237, 6.273, -8.874], [0.803, 1.283, -8.872], [4.19, 1.283, -8.852], [0.844, 6.259, -8.857], [3.785, 3.773, -8.832], [1.249, 3.776, -8.832], [3.857, -0.004, -8.063], [1.188, 7.552, -8.066], [3.822, 5.039, -8.012], [1.215, 2.512, -8.004], [3.814, 2.512, -7.996], [1.22, 5.036, -7.993], [2.524, -0.003, -7.232], [2.522, 5.059, -7.158], [2.517, 2.493, -7.158], [5.04, -0.002, -7.071], [-0.003, 2.545, -7.058], [5.035, 5.007, -7.06], [2.519, 6.306, -6.275], [2.52, 1.246, -6.274], [2.518, 3.775, -6.255], [0.0, 6.29, -6.206], [5.036, 1.259, -6.206], [5.034, 3.777, -6.182], [3.769, 6.299, -5.343], [3.772, 1.253, -5.342], [1.266, 1.251, -5.342], [1.27, 3.777, -5.33], [1.268, 6.3, -5.346], [3.764, 3.776, -5.329], [3.773, 7.553, -4.452], [3.765, 2.515, -4.451], [3.763, 5.037, -4.451], [1.272, 5.04, -4.452], [1.271, 2.515, -4.45], [1.262, -0.004, -4.45], [2.518, 0.0, -3.561], [2.518, 2.518, -3.561], [2.518, 5.036, -3.561], [0.0, 0.0, -3.561], [0.0, 2.518, -3.561], [0.0, 5.036, -3.561], [2.518, 1.259, -2.67], [2.518, 3.777, -2.67], [2.518, 6.294, -2.67], [0.0, 1.259, -2.67], [0.0, 3.777, -2.67], [5.036, 6.294, -2.67], [3.777, 6.294, -1.78], [3.777, 1.259, -1.78], [3.777, 3.777, -1.78], [1.259, 6.294, -1.78], [1.259, 1.259, -1.78], [1.259, 3.777, -1.78], [3.777, 7.553, -0.89], [3.777, 2.518, -0.89], [3.777, 5.036, -0.89], [1.259, 7.553, -0.89], [1.259, 2.518, -0.89], [1.259, 5.036, -0.89], [0.0, 5.036, 0.0], [0.0, 0.0, 0.0], [0.0, 2.518, 0.0], [2.518, 5.036, 0.0], [2.518, 0.0, 0.0], [2.518, 2.518, 0.0], [0.0, 6.294, 0.89], [0.0, 1.259, 0.89], [0.0, 3.777, 0.89], [2.518, 6.294, 0.89], [2.518, 1.259, 0.89], [2.518, 3.777, 0.89], [1.259, 3.777, 1.78], [1.259, 6.294, 1.78], [1.259, 1.259, 1.78], [3.777, 3.777, 1.78], [3.777, 6.294, 1.78], [3.777, 1.259, 1.78], [1.259, 5.036, 2.67], [1.259, 7.553, 2.67], [1.259, 2.518, 2.67], [3.777, 5.036, 2.67], [3.777, 7.553, 2.67], [3.777, 2.518, 2.67], [2.518, 2.518, 3.561], [2.518, 5.036, 3.561], [2.518, 0.0, 3.561], [5.036, 2.518, 3.561], [5.036, 5.036, 3.561], [5.036, 0.0, 3.561], [2.518, 6.29, 4.446], [2.518, 1.263, 4.447], [5.035, 6.29, 4.447], [5.035, 1.262, 4.447], [2.518, 3.778, 4.458], [5.035, 3.78, 4.459], [1.259, 6.292, 5.327], [1.26, 1.264, 5.33], [3.776, 6.291, 5.337], [3.776, 1.263, 5.338], [3.776, 3.777, 5.346], [1.26, 3.776, 5.356], [1.259, 7.553, 6.193], [3.777, 0.0, 6.213], [3.776, 5.037, 6.242], [3.778, 2.517, 6.243], [1.258, 2.508, 6.25], [1.259, 5.048, 6.252], [2.489, -0.001, 7.075], [0.03, -0.002, 7.075], [5.019, 5.053, 7.145], [2.534, 5.053, 7.146], [5.023, 2.505, 7.144], [2.531, 2.505, 7.142], [-0.003, 6.34, 8.021], [0.001, 1.215, 8.012], [2.519, 6.34, 8.018], [2.518, 1.216, 8.013], [-0.003, 3.778, 8.026], [2.52, 3.779, 8.027], [3.78, 0.833, 8.854], [3.775, 6.73, 8.867], [1.26, 1.285, 8.868], [1.258, 6.276, 8.872], [1.258, 3.776, 8.869], [3.778, 3.782, 8.904], [1.26, 5.044, 9.68], [1.261, 2.511, 9.682], [1.25, 7.555, 9.728], [3.781, 3.798, 10.093], [3.793, 1.226, 10.15], [3.776, 6.37, 10.177], [3.613, 0.042, 11.394], [1.33, 7.548, 11.805], [0.506, 1.985, 12.697], [0.725, 5.592, 12.74], [3.308, 5.546, 12.787], [2.826, 1.759, 12.823], [4.532, 0.042, 13.52], [1.668, 3.811, 13.696], [4.207, 3.442, 13.938], [2.008, 7.201, 14.092], [0.137, 5.558, 14.916], [0.989, 1.745, 14.917], [2.915, 5.254, 14.987], [3.344, 1.514, 14.98], [0.431, 3.616, 15.969], [0.744, 7.394, 16.017], [3.514, 7.122, 16.101], [2.711, 3.327, 16.137], [4.543, 1.748, 16.998], [1.672, 5.509, 16.984], [4.19, 4.994, 17.342], [2.024, 1.22, 17.351], [0.22, 7.188, 18.234], [0.984, 3.383, 18.231], [2.981, 6.885, 18.311], [3.272, 3.124, 18.357], [0.376, 5.24, 19.318], [0.786, 1.463, 19.431], [3.551, 1.194, 19.379], [2.692, 4.974, 19.423]]}}], "notes_on_the_results": {"notes": ["the search could add or remove atoms at the chemical potentials given, as if from a reservoir, and the interface energy includes what that gained; had the two crystals been their only source, with pure elements left over, the same cells would give −0.99 J/m², or less if those elements reacted in turn"]}, "run_times": ["structure search with the learned potential PET-MAD, 3 runs (172 to 234 atoms): 1,358 to 1,825 s each on 16 vCPUs (AMD EPYC).", "r²SCAN relaxation in our DFT code, 2 runs (172 to 180 atoms): 355 to 402 s each on 16 vCPUs (AMD EPYC).", "r²SCAN single point in our DFT code, 2 runs (172 to 180 atoms): 715 to 760 s each on 16 vCPUs (AMD EPYC)."]}